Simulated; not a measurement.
{"material": "amorphous Zr₄₄Hf₃₇Ta₁₉ oxide", "family": "amorphous high-κ oxides", "design": {"base": "Zr", "second": "Ta", "second_percent": 19, "third": "Hf", "third_percent": 37, "fourth": null, "fourth_percent": 0, "nitrogen": 0}, "nominal_atomic_percent": {"Hf": 11.95, "O": 67.69, "Ta": 6.14, "Zr": 14.22}, "method": "One cell of this glass, which learned potentials quenched from the melt and DFT then relaxed. One cell's values scatter about the glass's. Springs kept the hot anions from pairing. So fast a quench leaves more disorder than a real glass has, and the composition may really crystallise or unmix. VASP then calculated the cells in r²SCAN+rVV10 at one k-point, without spin. A cell counts as relaxed if no force is over 0.15 eV/Å. A learned potential proposes how the ions follow a strain or a field, and directions in which it slides are pinned. That can leave one cell's modulus a fifth too high. The moduli are Voigt's averages, an upper bound. Neighbours are counted within 1.32 times the cation's usual distance to its three nearest anions, and their means are over the cations. The mean bond length averages each kind of bond's median. The formation energy is from the elements' crystals and molecules, whose runs had their own cutoff and k-meshes, with no correction. The electrons' responses are plain r²SCAN's. The spectrum is of independent electrons on a finer mesh, with the empty bands raised by HSE06's shift. Tauc's line is fitted where α is 30,000 to 200,000 per cm, and no gap is given where it ends well below the cells' lowest transitions. The index is at 633 nm, from ε∞ in a finite field, with that spectrum's dispersion.", "check_against_measurements": {"summary": "Against measurements on dense films and bulk glasses of oxides and oxynitrides, this method's mean error, and its root-mean-square error in a change, were: density 1% low and 5% (45 cases); Young's modulus 18% low and 21% (29 cases); index 1% high and 3% (34 cases); dielectric constant κ 3% low and 37% (76 cases); Tauc gap 13% low and 23% (31 cases, and 1 with no value). Over amorphous materials of all sorts, they were 1% high and 2% for 50 bond lengths, and 1% high and 13% for 53 coordination numbers. No formation energy or thermal conductivity was compared.", "properties": {"density": {"bar": "met", "least_change_taken_as_resolved": "12%"}, "Young's modulus": {"bar": "missed, with an error in a change of 21% (23% among films), against a bar of 11% and 64% for predicting no change", "least_change_taken_as_resolved": "26%"}, "refractive index": {"bar": "missed, with an error in a change of 4.1% among films, against a bar of 3.5% and 19% for predicting no change", "least_change_taken_as_resolved": "7%"}, "dielectric constant κ": {"bar": "missed, with an error in a change of 37% (45% among films), against a bar of 15% and 90% for predicting no change", "least_change_taken_as_resolved": "57%"}, "Tauc gap": {"bar": "missed, with an error in a change of 23%, against a bar of 9% and 39% for predicting no change", "least_change_taken_as_resolved": "26%"}, "mean bond length": {"bar": "missed, with an error in a change of 2.7% among films, against a bar of 2% and 22% for predicting no change", "least_change_taken_as_resolved": "4%"}, "mean coordination number": {"bar": "missed, with an error in a change of 13% (15% among films), against a bar of 10% and 69% for predicting no change", "least_change_taken_as_resolved": "17%"}}}, "known_limit": "In the comparison with measurements, five of nine films with much La or Zr had a calculated κ of 1.6 to 1.8 times the measured one, though two of LaLuO₃ had a third too little. So a rise in κ that comes from adding either may not be real.", "atoms_in_the_cell": {"Hf": 12, "O": 69, "Ta": 6, "Zr": 15}, "density_g_per_cm3": 7.429, "youngs_modulus_gpa": 120.098, "mean_coordination": 6.485, "mean_bond_length_angstrom": 2.091, "formation_energy_ev_per_atom": -3.554, "bulk_modulus_gpa": 120.22, "shear_modulus_gpa": 45.031, "failures": [], "structure_from_the_learned_potential": {"cubic_cell_side_angstrom": 10.856, "positions_angstrom": {"Hf": [[5.123, 7.822, 9.822], [6.03, 0.691, 9.83], [8.181, 9.49, 8.676], [0.575, 0.137, 10.157], [1.405, 8.216, 2.56], [10.688, 3.043, 4.476], [7.745, 4.215, 2.659], [4.603, 10.282, 2.604], [7.997, 6.727, 0.265], [3.715, 8.009, 5.813], [8.864, 1.952, 8.97], [7.338, 9.553, 1.174]], "O": [[4.621, 2.525, 5.308], [1.526, 4.039, 1.124], [4.43, 9.395, 4.469], [8.443, 6.161, 6.903], [6.887, 2.607, 6.271], [0.255, 9.676, 3.472], [3.346, 5.053, 2.942], [6.364, 9.351, 2.998], [2.621, 9.975, 2.533], [0.347, 1.174, 1.047], [7.278, 8.615, 7.023], [6.845, 6.686, 9.167], [6.162, 7.657, 0.642], [10.235, 10.18, 6.215], [7.413, 0.318, 4.849], [10.687, 2.31, 6.261], [9.801, 8.153, 8.288], [0.119, 1.99, 9.099], [2.174, 0.847, 7.184], [5.897, 3.753, 3.515], [3.075, 7.564, 1.497], [9.232, 2.952, 10.773], [7.428, 2.161, 2.457], [10.006, 4.878, 5.242], [8.328, 7.868, 1.985], [6.804, 2.671, 9.212], [5.078, 1.106, 3.425], [8.948, 3.714, 7.725], [1.241, 6.81, 8.758], [3.144, 3.544, 7.073], [5.71, 7.373, 5.485], [2.907, 1.922, 2.07], [8.458, 8.637, 10.503], [4.013, 4.295, 0.541], [6.332, 4.923, 6.626], [9.116, 5.659, 1.746], [2.094, 3.774, 9.409], [8.395, 8.622, 4.599], [0.157, 6.809, 3.451], [1.773, 1.769, 4.307], [10.19, 1.266, 3.523], [9.729, 10.783, 9.125], [8.74, 10.496, 2.28], [4.6, 9.694, 6.917], [7.523, 0.524, 8.26], [7.732, 5.576, 4.166], [2.482, 0.82, 9.91], [0.853, 4.811, 7.294], [8.389, 3.101, 4.518], [2.364, 7.596, 4.286], [2.221, 9.054, 6.726], [9.831, 3.453, 2.366], [6.219, 9.51, 9.411], [4.853, 2.114, 10.777], [3.555, 9.121, 9.592], [3.441, 6.447, 10.157], [1.0, 6.461, 0.847], [4.692, 7.111, 7.846], [6.934, 4.901, 0.835], [9.576, 5.718, 9.972], [1.264, 9.579, 8.836], [4.65, 1.079, 8.254], [0.871, 9.282, 0.599], [7.842, 0.634, 0.046], [2.882, 6.167, 6.31], [1.561, 4.139, 4.39], [4.795, 4.447, 8.741], [0.098, 7.295, 6.262], [5.486, 10.491, 0.798]], "Ta": [[3.262, 10.454, 8.018], [2.823, 5.611, 1.256], [8.156, 4.284, 6.095], [6.528, 6.784, 7.18], [0.311, 8.941, 7.184], [6.422, 2.125, 4.374]], "Zr": [[3.314, 3.071, 3.762], [1.286, 0.595, 2.8], [2.813, 2.561, 0.091], [5.756, 3.908, 10.403], [1.285, 2.653, 7.584], [1.888, 7.977, 10.267], [10.46, 4.556, 0.68], [6.4, 9.342, 5.104], [1.218, 5.978, 5.14], [9.348, 10.419, 4.325], [5.078, 2.931, 7.304], [10.21, 5.999, 8.026], [9.019, 6.98, 3.603], [2.864, 5.342, 8.246], [9.096, 1.542, 1.556]]}}, "structure_relaxed_by_dft": {"cubic_cell_side_angstrom": 10.841, "positions_angstrom": {"Hf": [[5.112, 7.812, 9.81], [6.026, 0.694, 9.817], [8.177, 9.478, 8.663], [0.581, 0.148, 10.138], [1.39, 8.212, 2.548], [10.66, 3.037, 4.47], [7.707, 4.211, 2.657], [4.589, 10.264, 2.59], [7.991, 6.722, 0.275], [3.703, 7.983, 5.779], [8.859, 1.965, 8.941], [7.323, 9.546, 1.171]], "O": [[4.652, 2.491, 5.331], [1.53, 4.063, 1.095], [4.418, 9.333, 4.42], [8.417, 6.16, 6.887], [6.92, 2.599, 6.273], [0.258, 9.665, 3.483], [3.326, 5.061, 2.961], [6.365, 9.374, 2.994], [2.608, 9.967, 2.521], [0.342, 1.175, 1.043], [7.26, 8.598, 7.026], [6.82, 6.649, 9.173], [6.154, 7.661, 0.647], [10.2, 10.142, 6.223], [7.397, 0.324, 4.84], [10.655, 2.301, 6.254], [9.78, 8.129, 8.289], [0.123, 2.0, 9.086], [2.156, 0.82, 7.176], [5.877, 3.745, 3.52], [3.071, 7.573, 1.495], [9.204, 2.951, 10.754], [7.407, 2.151, 2.459], [9.991, 4.875, 5.238], [8.309, 7.865, 1.986], [6.788, 2.679, 9.17], [5.04, 1.117, 3.421], [8.961, 3.758, 7.732], [1.232, 6.805, 8.726], [3.153, 3.524, 7.045], [5.704, 7.349, 5.48], [2.886, 1.952, 2.074], [8.447, 8.624, 10.487], [4.034, 4.299, 0.561], [6.31, 4.904, 6.612], [9.094, 5.649, 1.764], [2.116, 3.764, 9.382], [8.375, 8.609, 4.603], [0.145, 6.803, 3.44], [1.795, 1.751, 4.332], [10.184, 1.261, 3.521], [9.709, 10.785, 9.132], [8.744, 10.479, 2.277], [4.621, 9.682, 6.854], [7.515, 0.531, 8.247], [7.721, 5.549, 4.184], [2.486, 0.825, 9.897], [0.862, 4.786, 7.277], [8.379, 3.092, 4.503], [2.343, 7.587, 4.274], [2.234, 9.011, 6.739], [9.812, 3.444, 2.364], [6.22, 9.495, 9.407], [4.85, 2.129, 10.74], [3.545, 9.114, 9.557], [3.437, 6.447, 10.148], [0.995, 6.485, 0.853], [4.676, 7.104, 7.839], [6.916, 4.913, 0.848], [9.564, 5.712, 9.965], [1.243, 9.555, 8.834], [4.649, 1.062, 8.229], [0.873, 9.283, 0.6], [7.817, 0.634, 0.054], [2.889, 6.138, 6.276], [1.55, 4.119, 4.373], [4.785, 4.46, 8.724], [0.097, 7.259, 6.259], [5.46, 10.482, 0.785]], "Ta": [[3.278, 10.43, 7.986], [2.833, 5.613, 1.264], [8.139, 4.278, 6.08], [6.515, 6.77, 7.174], [0.313, 8.904, 7.184], [6.427, 2.095, 4.368]], "Zr": [[3.33, 3.056, 3.788], [1.291, 0.605, 2.807], [2.825, 2.564, 0.088], [5.758, 3.933, 10.379], [1.294, 2.651, 7.567], [1.871, 7.967, 10.25], [10.435, 4.55, 0.682], [6.375, 9.324, 5.106], [1.215, 5.963, 5.108], [9.343, 10.397, 4.319], [5.107, 2.939, 7.305], [10.189, 5.964, 8.005], [8.996, 6.966, 3.605], [2.867, 5.338, 8.212], [9.083, 1.535, 1.55]]}}, "run_times": ["melt and quench on the learned potential PET-MAD-S 1.6 (with VASP's single points, to correct its pressure), 6 runs (99 to 102 atoms): 3,062 to 4,533 s each on 4 vCPUs (Intel Xeon).", "r²SCAN+rVV10 relaxation in VASP, 6 runs (99 to 102 atoms): 318 to 616 s each on 16 vCPUs (AMD EPYC, Intel Xeon).", "r²SCAN response to a field in VASP, 4 runs (99 atoms): 962 to 2,833 s each on 16 vCPUs (AMD EPYC, Intel Xeon).", "r²SCAN+rVV10 force constants in VASP, 4 runs (99 atoms): 455 to 946 s each on 16 vCPUs (AMD EPYC, Intel Xeon).", "r²SCAN+rVV10 elastic constants in VASP, 6 runs (99 to 102 atoms): 996 to 1,662 s each on 16 vCPUs (AMD EPYC, Intel Xeon).", "HSE06 levels in VASP, 4 runs (99 atoms): 162 to 428 s each on 16 vCPUs (AMD EPYC, Intel Xeon).", "r²SCAN optical spectrum in VASP, 4 runs (99 atoms): 475 to 1,246 s each on 16 vCPUs (AMD EPYC, Intel Xeon)."]}